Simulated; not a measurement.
{"title": "A matched pair for the selective deposition of Mo: MoOCl₄, with hexyne as the inhibitor, on Mo(110) and on SiO₂", "precursor": "MoOCl₄ [tetrachlorooxomolybdenum]", "inhibitor": "hexyne [3-hexyne]", "co-reactant": "H₂ [hydrogen]", "series": ["Selective deposition: each precursor, after hexyne [3-hexyne], on two surfaces. The first is bare Mo(110), and the second is amorphous SiO₂ with 4.1 OH per nm²", "Selective deposition: MoOCl₄ [tetrachlorooxomolybdenum], after each inhibitor, on two surfaces. The first is bare Mo(110), and the second is amorphous SiO₂ with 4.1 OH per nm²"], "method": "Plane-wave PAW DFT, on periodic slabs. Learned potentials quenched any glass and proposed the poses and paths, and r²SCAN+rVV10 refined the lowest, so it gives the structures, bond lengths and charges. The other functionals' energies are single points on those structures, with hybrids only where the slab has a gap. A lower pose or path may exist, and only a few sorts of first reaction were searched. On a layer those were up to three sorts at what is left of the surface, and one attack on the inhibitor.", "known_errors": "Such calculations failed our test of whether they predict a measured selectivity. A kinetic rule, which we fixed beforehand, turned their energies into a call of growth on one surface, on the other, or with no selectivity. It was right for 22 of 50 published cases (44%), where always saying “no selectivity” is right for 25. Of the 25 selective cases it got 6 and had 3 backwards, and it called 9 of the other 25 selective. Where all the functionals agreed it was right for 19 of 38. On 24 further cases it got 11, as does that same guess. This tests the slabs, the energies and that rule together, and says nothing of any one energy's accuracy. The simpler comparisons of rates that are given here weren't tested themselves, and neither they nor the methods' agreement should be read as a forecast of whether or where a film grows. Each surface is one small, ideal patch, which is taken to stay as it is. A rate is that of the most reactive site that was found, however scarce, so a face with few such sites can seem as reactive as one with many. Steps, grain boundaries, dirt, later reactions, the precursor's decomposition in the gas and the growth of nuclei are left out, so a ratio of first steps' rates isn't a film's selectivity. This method's transition states missed our check against measurements: r²SCAN+rVV10 put 18 of 19, mostly of small molecules on silicon and metals, lower against the gas than experiments do, and was off by 0.38 eV on average (76% of their mean size, or 3.7 decades in a rate at 250 °C), and rev-vdW-DF2 by 0.30 eV (59%). A second check judged r²SCAN+rVV10's mean errors by pass marks that we fixed beforehand. Its measurements are mostly of small molecules, and its desorptions mostly of weakly bound ones, near 200 K. The 55 free-energy barriers to desorption from metals were 22% off, mostly too high, which passes, but is no better than guessing one value for all (rev-vdW-DF2 was 30% off, mostly too low, and misses). Without Au and Ag r²SCAN+rVV10's error is 32%, which would miss. The 31 on bare oxides and graphite were 18% off, which passes (rev-vdW-DF2 was 29% off, and misses). The 20 prefactors of desorption were 1.5 decades off, mostly too high, which only just passes, but is no better than guessing one value for all. The 16 free-energy barriers to a first reaction on metals were 26% off, mostly too low, which misses (rev-vdW-DF2 was 26% off, mostly too low, and misses). The 14 free-energy barriers to a layer's decomposition on metals were 51% off, mostly too high, which misses, and is no better than guessing one value for all (rev-vdW-DF2 was 50% off, and misses). The worst was four times too high, in a perfect layer that left its fragments no free site, and 3 more layers gave no value. The 10 chances that a precursor reacts at a collision were 4.2 decades off, too high in 8, which misses, and is no better than guessing one value for all (rev-vdW-DF2 was 4.0 decades off, too high in 8, and misses). About half of those references are our estimates from the dose that saturates a face, whereas the calculation is for its best site. The 12 chances that H₂ or CH₄ reacts at a collision with a metal were 1.6 decades off, too high in 12, which passes (rev-vdW-DF2 was 1.0 decades off, too high in 10, and passes). The 43 full layers' densities were 27% off, which misses. On metals the outcome was right for 42 of 43 molecules that react on heating, and 18 of 27 that leave whole, which misses. Another 5 of its slowest cases hadn't ended. No rate was checked for a precursor of Mo, Ru or Hf, on a native oxide, or for any precursor on a layer. The SiO₂ slab isn't in its lowest form. The values here count from the slab as it was prepared, unless they say otherwise.", "definitions": "Energies are electronic ones, in eV, with no zero-point term. A binding energy, a top and a reaction energy count from the surface and the molecule apart, and are negative where they lie lower. A reaction's top is its highest saddle, or what stands in for one, and its products may lie higher still. Its barrier is that top above the whole molecule's bound state, as it's given. No barrier was searched between that state and the gas or a path's start, so the desorption barrier is taken as the binding's size. A reaction's values are those of the site where its path was followed, and its product may lie lower at another. A table of the fastest reaction's rates takes each method's own fastest at each temperature. But on a layer each reaction's way in from the gas was followed too, and gives the top where it's the harder step. A layer's loss counts from the intact layer, with any co-reactant apart. It's that of one of the better-held molecules, so a weaker one may go sooner, and the last ones later. A method that has no value for it is given r²SCAN+rVV10's in the fates. Those and the uptakes are a freshly dosed layer's, before any co-reactant. A star marks what is bound to the surface, and ·H a molecule or ligand that has taken up a hydrogen.", "rates": {"about": "Rates are by transition-state theory, from each named method's energies on r²SCAN+rVV10's structures, with a value for each temperature. The spread is the range of the methods' logarithms. rev-vdW-DF2 and optB88-vdW are close kin, so their agreement shows little. Gases are ideal, with their translation, rigid rotation, symmetry number and spin. Calculated vibrations are r²SCAN+rVV10's harmonic ones, of the whole molecule and of the surface's light atoms that it engages. A small imaginary one counts as real, and any under 50 cm⁻¹ is raised to that. Vibrations from the clean face are r²SCAN+rVV10's harmonic ones for the same sort of state without the inhibitor, so they leave out any entropy that crowding takes. Estimated vibrations come from a rule of ours, which turns a gas's rigid motions into soft vibrations and is fitted to calculated ones, so their prefactors are only typical ones. On 919 calculated states, most of them outside that fit, it misses the free energy's thermal part by 12% on average (about 13-fold in a rate at 280 °C), and by far more with bulky ligands, so it's shifted to match a like calculated state where there is one. Every site is taken to cover 0.2 nm², to match the calculated one, to ignore its neighbours and to trap each molecule that strikes it while it's empty. Desorption follows from that by detailed balance. “At once” marks a constant over kT/h, about 10¹³ s⁻¹, where this theory fails and no spread is given. A reaction's rate is how fast an unreacted site is converted for good, if that were its only reaction. A product can fall back until its by-product leaves, or until a further step uses it up, which is assumed to take a second. Only the time that a site spends unreacted is counted, so a rate can exceed that step's. A reaction with no barrier, whose product lies below the bound molecule, is taken straight from the gas, with no wait as that molecule, so its rate is an upper limit. A layer's group that leaves as a molecule counts as lost only once it's in the gas. An H atom that splits off an arriving molecule on a metal is assumed not to return. The rate includes the wait for a molecule, so it can't exceed the collisions, and methods that all reach that limit may still differ on the barrier. Tunnelling, other conformers and a weakly bound molecule's free gliding are left out, so the spread isn't the whole error. These are single steps on an ideal face, and not rates of growth.", "celsius": [250, 400, 550], "pressures_Pa": {"precursor": 10, "inhibitor": 100, "co-reactant": 100}}, "surfaces": {"Mo(110)": {"is": "bare Mo(110)", "work_function_eV": {"r²SCAN+rVV10": 4.74}}, "SiO₂": {"is": "amorphous SiO₂ with 4.1 OH per nm²", "note": "This is one patch of 1.5 nm² of one glass, whose sites differ from each other and from other patches'. It has strained small rings, and hollows about 5 Å deep.", "slab's_band_edges_from_the_vacuum_eV": {"r²SCAN+rVV10": {"highest_filled": -8.15, "lowest_empty": -1.93}, "HSE06-D3(BJ)": {"highest_filled": -9.09, "lowest_empty": -1.75}}}}, "precursor_on_the_clean_surfaces": {"Mo(110)": {"cell": "1.12 nm², 64 atoms before the gas, 3×3 k-points and 540 eV", "doubts": ["Some of these results are doubtful; see the notes after them."], "whole_molecule": "No adsorbed state in which it stays whole is given.", "fastest_reaction_by_r²SCAN+rVV10_at_400_C": {"equation": "MoOCl₄ → MoOCl₃* + Cl*", "doubts": ["Some of these results are doubtful; see the notes after them."], "sort": "scission of its Mo–Cl bond", "bader_charge_of_the_gas's_atoms_at_its_end_e": -2.13, "reaction_energy_eV": {"r²SCAN+rVV10": -7.1, "rev-vdW-DF2": -6.48, "optB88-vdW": -6.42, "spread": "0.68 eV (10%)"}, "vibrations": "calculated", "notes_on_the_results": {"doubts": ["No barrier was found on the path to its product, so its rate is an upper limit."]}}, "other_reactions": [{"equation": "MoOCl₄ → MoCl₄* + O*", "doubts": ["Some of these results are doubtful; see the notes after them."], "r²SCAN+rVV10": {"reaction_energy_eV": -8.04}, "notes_on_the_results": {"doubts": ["Its saddle is DFT's version of a proposed path's top, and wasn't joined to the reactants and the product, so a higher one may lie on the way.", "Its reaction energy is that of a lower form of the product, to which no way was calculated."]}}], "notes_on_the_results": {"doubts": ["No bound state of the whole molecule was found.", "The search for poses also met a reacted state (MoOCl₄ → MoOCl* + Cl* + Cl* + Cl*) at about -8.4 eV in r²SCAN+rVV10, below the bound molecule and every product on the surface that is given. No path to it is given, so the molecule may be held more firmly than these values and rates suggest."]}}, "SiO₂": {"cell": "1.45 nm², 101 atoms before the gas, 1×1 k-points and 540 eV", "whole_molecule": {"shortest_distances_Å": {"its Mo to the face's O": 2.42, "its Cl to the face's H": 2.36}, "its_most_stretched_bond": "Mo–Cl, by 4%", "bader_charge_of_the_bound_molecule_e": -0.02, "binding_energy_eV": {"r²SCAN+rVV10": -0.96, "rev-vdW-DF2": -0.78, "optB88-vdW": -0.95, "HSE06-D3(BJ)": -0.97, "ωB97M-V": -0.99, "spread": "0.21 eV (22%)"}, "vibrations": "calculated", "desorption": {"log10_prefactor_per_second_at_400_C": 17.2, "log10_rate_constant_per_second": {"r²SCAN+rVV10": [9.2, 11.0, 12.1], "rev-vdW-DF2": [10.9, 12.3, 13.2], "optB88-vdW": [9.3, 11.0, 12.1], "HSE06-D3(BJ)": [9.0, 10.9, 12.0], "ωB97M-V": [8.9, 10.7, 11.9], "spread": [2.0, 1.6, 1.3]}}}, "fastest_reaction_by_r²SCAN+rVV10_at_400_C": {"equation": "O–H* + MoOCl₄ → O–MoOCl₃* + HCl", "doubts": ["Some of these results are doubtful; see the notes after them."], "sort": "exchange of its Cl with the face's O–H", "lengths_at_its_top_Å": {"O–Mo, forming": 3.18}, "reaction_energy_with_the_by_product_in_the_gas_eV": {"r²SCAN+rVV10": 0.03, "rev-vdW-DF2": 0.08, "optB88-vdW": -0.03, "HSE06-D3(BJ)": -0.04, "ωB97M-V": -0.06, "spread": "0.14 eV"}, "the_same_with_the_product_settled_to_a_lower_form_which_the_rates_do_not_use_eV": {"r²SCAN+rVV10": -0.5, "rev-vdW-DF2": -0.35, "optB88-vdW": -0.5, "HSE06-D3(BJ)": -0.54, "ωB97M-V": -0.63, "spread": "0.28 eV (56%)"}, "desorption_barrier_of_the_by_product_eV": {"r²SCAN+rVV10": 0.5, "rev-vdW-DF2": 0.4, "optB88-vdW": 0.44, "HSE06-D3(BJ)": 0.42, "ωB97M-V": 0.36, "spread": "0.14 eV (28%)"}, "vibrations": "calculated", "log10_prefactor_per_second_at_400_C": 13.0, "notes_on_the_results": {"doubts": ["Its top is that of an earlier step, on the one way that DFT traced back from its path's start, and another way might be lower."]}}, "other_reactions": [{"equation": "O–H* + MoOCl₄ → O–MoCl₄(OH)*", "doubts": ["Some of these results are doubtful; see the notes after them."], "r²SCAN+rVV10": {"reaction_energy_eV": -0.13}, "notes_on_the_results": {"doubts": ["At 400 °C its product mostly falls back.", "Its product is only a shoulder just past the saddle, and no settled form of it was found."]}}]}}, "inhibitor_on_the_clean_surfaces": {"Mo(110)": {"cell": "1.12 nm², 64 atoms before the gas, 3×3 k-points and 510 eV", "whole_molecule": {"shortest_distances_Å": {"its C to the face's Mo": 2.14}, "its_most_stretched_bond": "C–C, by 17%", "bader_charge_of_the_bound_molecule_e": -1.14, "binding_energy_eV": {"r²SCAN+rVV10": -4.51, "rev-vdW-DF2": -4.14, "optB88-vdW": -4.0, "spread": "0.51 eV (11%)"}, "vibrations": "calculated", "desorption": {"log10_prefactor_per_second_at_400_C": 18.6, "log10_rate_constant_per_second": {"r²SCAN+rVV10": [-24.5, -14.9, -8.8], "rev-vdW-DF2": [-20.9, -12.1, -6.5], "optB88-vdW": [-19.6, -11.0, -5.7], "spread": [4.9, 3.9, 3.1]}}}, "fastest_reaction_by_r²SCAN+rVV10_at_400_C": {"equation": "hexyne → C₆H₉* + H*, by C–H scission", "doubts": ["Some of these results are doubtful; see the notes after them."], "sort": "scission of one of its C–H bonds", "lengths_at_its_top_Å": {"C–H, parting": 1.64}, "bader_charge_of_the_gas's_atoms_at_its_end_e": -1.77, "reaction_energy_eV": {"r²SCAN+rVV10": -4.54, "rev-vdW-DF2": -4.16, "optB88-vdW": -4.0, "spread": "0.54 eV (12%)"}, "vibrations": "calculated", "log10_prefactor_per_second_at_400_C": 13.3, "notes_on_the_results": {"doubts": ["By r²SCAN+rVV10 at 400 °C its H could return within a second, so its rate holds only if that H is carried off.", "Its reaction energy is that of a lower form of the product, to which no way was calculated."]}}}}, "inhibitor_layers": {"Mo(110)": {"form": "a layer of C₆H₉ from hexyne, held by C–Mo bonds (hexyne → C₆H₉* + ½ H₂)", "molecules_in_the_cell": 5, "molecules_per_nm2": 3.3, "height_Å": 4.7, "bonds_to_the_face": {"C–Mo": {"for_each_molecule": 7.2, "mean_Å": 2.26}}, "share_of_the_face_hidden_from_above": 0.96, "widest_opening_from_above_Å": 0.9, "widest_opening_with_one_missing_Å": 2.6, "energy_of_adding_the_first_eV": {"r²SCAN+rVV10": -3.76, "rev-vdW-DF2": -3.53, "optB88-vdW": -3.39, "spread": "0.37 eV (10%)"}, "loss_by_H₂": {"equation": "C₆H₉* + H₂ → hexyne + H*", "doubts": ["Some of these results are doubtful; see the notes after them."], "note": "In r²SCAN+rVV10 its top is crossed far faster than this, and the rate is set by the escape of what leaves.", "reaction_energy_with_the_by_product_adsorbed_eV": {"r²SCAN+rVV10": -1.22, "rev-vdW-DF2": -1.0, "optB88-vdW": -1.0, "spread": "0.22 eV (18%)"}, "reaction_energy_with_the_by_product_in_the_gas_eV": {"r²SCAN+rVV10": 1.8, "rev-vdW-DF2": 1.67, "optB88-vdW": 1.59, "spread": "0.21 eV (12%)"}, "vibrations": "calculated", "log10_rate_per_molecule_per_second": {"r²SCAN+rVV10": [-10.0, -4.3, -1.7], "rev-vdW-DF2": [-7.2, -3.3, -0.9], "optB88-vdW": [-6.4, -2.7, -0.4], "spread": [3.6, 1.6, 1.3]}, "notes_on_the_results": {"doubts": ["One of its bonds parts where no saddle was located, so its saddle is that of another stage.", "Its saddle is very loose, or another motion's.", "The layer is crowded, in that its weakest molecule gains 1.1 eV less than a lone one in r²SCAN+rVV10. Any one molecule's loss can relieve that, so a fast loss may only thin the layer."]}}}, "SiO₂": {"form": "a layer of C₆H₁₁ from hexyne, held by C–O bonds, in place of some of the face's H (hexyne + H* → C₆H₁₁*)", "doubts": ["Some of these results are doubtful; see the notes after them."], "molecules_in_the_cell": 5, "molecules_per_nm2": 3.4, "height_Å": 4.4, "bonds_to_the_face": {"C–O": {"for_each_molecule": 1.0, "mean_Å": 1.39}}, "share_of_the_face_hidden_from_above": 0.94, "widest_opening_from_above_Å": 1.2, "widest_opening_with_one_missing_Å": 4.1, "face's_protons_left_in_the_cell": {"O–H": 1}, "energy_of_adding_the_first_eV": {"r²SCAN+rVV10": -1.68, "rev-vdW-DF2": -1.61, "optB88-vdW": -1.79, "HSE06-D3(BJ)": -1.78, "ωB97M-V": -1.64, "spread": "0.18 eV (11%)"}, "notes_on_the_results": {"doubts": ["By r²SCAN+rVV10 this form wouldn't be taken up in 100 s at 100 Pa and then stay for a second, between 100 and 300 °C, so the layer may not form.", "The layer with a hole lies 0.3 eV above the best packing of as many molecules, and one of its face's atoms is 1.6 Å from its place on the clean face. So the hole may be more reactive than a site that was never filled."]}}}, "precursor_on_a_full_layer": {"Mo(110)": {"cell": "1.54 nm², with 163 atoms in the slab and its layer, 2×2 k-points and a cutoff of 540 eV", "doubts": ["Some of these results are doubtful; see the notes after them."], "not_searched": ["No attack on the inhibitor was searched, since none of the usual sorts suits it and this precursor."], "whole_molecule": {"shortest_distances_Å": {"its Cl to an inhibitor's H": 2.63}, "height_of_its_Mo_above_the_undisturbed_layer's_highest_heavy_atom_Å": 2.6, "bader_charge_of_the_bound_molecule_e": -0.85, "binding_energy_eV": {"r²SCAN+rVV10": -1.95, "rev-vdW-DF2": -1.57, "optB88-vdW": -1.81, "spread": "0.38 eV (19%)"}, "vibrations": "estimated", "desorption": {"log10_prefactor_per_second_at_400_C": 16.6, "log10_rate_constant_per_second": {"r²SCAN+rVV10": [-0.8, 3.1, 5.5], "rev-vdW-DF2": [2.8, 5.9, 7.8], "optB88-vdW": [0.5, 4.1, 6.4], "spread": [3.6, 2.8, 2.3]}}}, "note_on_the_rates": "They take the molecule to wait as the bound ion, whose coverage isn't known. An empty site's rate, which is an upper limit, has a log10 of 4.1 at 400 °C in r²SCAN+rVV10.", "other_reactions": [{"equation": "MoOCl₄ → MoOCl₃* + Cl*", "doubts": ["Some of these results are doubtful; see the notes after them."], "r²SCAN+rVV10": {"reaction_energy_eV": -2.26}, "notes_on_the_results": {"doubts": ["No barrier was found.", "At 400 °C its product mostly falls back.", "That nothing hinders its way from the gas is the learned potential's finding alone.", "Its product has a MoOCl₃ with no bond to the face or the layer. Whether that would stay wasn't calculated."]}}], "notes_on_the_results": {"doubts": ["The bound precursor is partly or wholly an ion, with no bond to the face or the layer. Such ions repel, so this binding holds only for about one to a cell, and doesn't show that they would fill the sites. No hybrid checked that transfer of charge, which semilocal functionals tend to overstate."]}}, "SiO₂": "It wasn't calculated, since this layer isn't shown to stay at any of these temperatures, by any of the methods."}, "precursor_on_a_layer_with_one_molecule_missing": {"Mo(110)": {"cell": "1.54 nm², with 148 atoms in the slab and its layer, 2×2 k-points and a cutoff of 540 eV", "not_searched": ["No further reaction was searched, since in the learned potential the precursor reacts freely with the face itself."], "whole_molecule": {"shortest_distances_Å": {"its Cl to the face's Mo": 2.44, "its O to the face's Mo": 2.05, "its Mo to the face's Mo": 2.65}, "height_of_its_Mo_above_the_undisturbed_layer's_highest_heavy_atom_Å": -1.4, "bader_charge_of_the_bound_molecule_e": -1.83, "binding_energy_eV": {"r²SCAN+rVV10": -4.83, "rev-vdW-DF2": -4.27, "optB88-vdW": -4.32, "spread": "0.56 eV (12%)"}, "vibrations": "estimated", "desorption": {"log10_prefactor_per_second_at_400_C": 17.6, "log10_rate_constant_per_second": {"r²SCAN+rVV10": [-27.8, -17.6, -11.2], "rev-vdW-DF2": [-22.4, -13.5, -7.8], "optB88-vdW": [-22.8, -13.8, -8.1], "spread": [5.4, 4.1, 3.4]}}}, "fastest_reaction_by_r²SCAN+rVV10_at_400_C": {"equation": "MoOCl₄ → MoOCl₃* + Cl*, where the product has changes beyond this equation (1 more Cl parted from the Mo)", "doubts": ["Some of these results are doubtful; see the notes after them."], "sort": "scission of its Mo–Cl bond", "reaction_energy_eV": {"r²SCAN+rVV10": -6.16, "rev-vdW-DF2": -5.43, "optB88-vdW": -5.33, "spread": "0.83 eV (13%)"}, "vibrations": "from the clean face and estimated", "notes_on_the_results": {"doubts": ["No barrier was found on the path to its product, so its rate is an upper limit.", "That nothing hinders its way from the gas is the learned potential's finding alone.", "Other bonds changed too, or an inhibitor was pushed up, and the energies include that."]}}, "other_reactions": [{"equation": "MoOCl₄ → its products* (Mo–Cl parted)", "doubts": ["Some of these results are doubtful; see the notes after them."], "r²SCAN+rVV10": {"reaction_energy_eV": -3.59}, "notes_on_the_results": {"doubts": ["No barrier was found.", "At 400 °C its product mostly falls back.", "That nothing hinders its way from the gas is the learned potential's finding alone."]}}]}, "SiO₂": "It wasn't calculated, since this layer isn't shown to stay at any of these temperatures, by any of the methods."}, "comparison": {"about": "These are calculated steps on ideal slabs, and no forecast of whether or where a film grows, even where the methods agree. A rule that we built on such steps called 22 of 50 published cases of selective deposition rightly (44%), where always saying “no selectivity” gets 25. What follows comes from the same states as the rates above. The precursor's uptake is how often an empty site gains it for at least a second. Where the bound molecule stays that long, every collision is assumed to count, less any that a calculated saddle before that state turns back. Otherwise it's the collisions times the chance of its likeliest reaction that leaves its central atom there. It has a range where a product can fall back or carry that atom off, or where the whole molecule, if it ignored its neighbours, would fill most sites but leaves within a second, as the further step that uses that state up takes a second or no time. Where r²SCAN+rVV10 has a by-product leave within that second, its calculated exit is the further step, and gives no range. By our own criterion the inhibitor stays where a lone molecule takes the layer's form within 100 s at 100 Pa, and then can't return to the gas within a second. A form that loses an H to a metal, or an acidic one to a bare metallic nitride's N or a metal's adsorbed O (whose hop to the metal is assumed), stays instead unless it's over 0.2 eV uphill in free energy, with that H adsorbed or gone as H₂ at 0.1 Pa, and always where we lack the H's energy. The layer is then taken to be complete, unless heat removes one of its molecules, or takes one over the top of a scission on a metal (other than a β hydrogen's), within a second, which may only thin it, and the precursor then has no rate. Nor has it where a form that wouldn't last crosses such a top, or loses one of two fragments other than H, sooner than it returns to the gas. Otherwise, where no form stays the surface is taken to be clean, though a few molecules may still break there, and where only another form does, whose layer wasn't calculated, the precursor has no rate. A layer is full by our own cut-off on what a further molecule gains, and a missing molecule's site is as it was before the inhibitor came. Further bonds, cross-links and reactions of a molecule's leftover ligands are left out, and only a few sorts of loss were searched. A form that has given off a by-product is assumed not to return, though on a hydroxylated oxide it might, by taking a neighbouring OH's proton.", "the_inhibitor's_fate": {"Mo(110)": {"note": "These leave out its decomposition, which has no calculated rate.", "r²SCAN+rVV10": ["stays unless it decomposes", "stays unless it decomposes", "stays unless it decomposes"], "rev-vdW-DF2": ["stays unless it decomposes", "stays unless it decomposes", "stays unless it decomposes"], "optB88-vdW": ["stays unless it decomposes", "stays unless it decomposes", "stays unless it decomposes"]}, "SiO₂": {"r²SCAN+rVV10": ["reacts too slowly to stay", "reacts too slowly to stay", "doesn't stay"], "rev-vdW-DF2": ["reacts too slowly to stay", "reacts too slowly to stay", "doesn't stay"], "optB88-vdW": ["reacts too slowly to stay", "reacts too slowly to stay", "doesn't stay"], "HSE06-D3(BJ)": ["reacts too slowly to stay", "reacts too slowly to stay", "reacts too slowly to stay"], "ωB97M-V": ["reacts too slowly to stay", "reacts too slowly to stay", "reacts too slowly to stay"]}}, "log10_of_the_precursor's_uptake_on_Mo(110)_over_that_on_SiO₂": {"without the inhibitor": {"r²SCAN+rVV10": [2.7, 3.1, 3.3], "rev-vdW-DF2": [3.6, 3.8, 3.8], "optB88-vdW": [2.4, 2.8, 3.0], "spread": [1.2, 1.0, 0.8]}}, "at_400_C": {"the inhibitor": "By r²SCAN+rVV10, on Mo(110) the inhibitor stays unless it decomposes, and on SiO₂ it reacts too slowly to stay. On Mo(110) one more molecule would still lower the free energy, by about 0.5 eV, so a real layer may be denser, and may block better. On Mo(110) no rate is given for the layer's loss by heat. On SiO₂ the inhibitor would react in about 10^4.9 s, so a longer dose or a slightly lower barrier would leave some of it. The film's own surface is like Mo(110), so in this model further doses of the inhibitor would fare on the film as they do there.", "without the inhibitor": "By r²SCAN+rVV10, on Mo(110) the precursor is taken up by reacting (MoOCl₄ → MoOCl₃* + Cl*), at about 10^4 s⁻¹. On Mo(110) DFT didn't search for a barrier on the way to that path's start, so the rate may be too high. On SiO₂ the precursor is taken up by reacting (O–H* + MoOCl₄ → O–MoOCl₃* + HCl), at about 10^1 s⁻¹. On SiO₂ that reaction may have an easier way than the one that is given, so the rate may be too low. Its calculated uptake is at least tenfold faster on Mo(110) by all 3 methods. It's over 1 s⁻¹ on both by all 3 methods."}}, "run_times": {"about": "Measured hours of all the calculations that this pair draws on, most of which other records share. A card is a GPU.", "programs": ["dft", "dft", "PET-MAD-S 1.6.0", "simple-dftd3 1.7"], "r²SCAN+rVV10": {"core_hours": 978.3, "card_hours": 0.3}, "rev-vdW-DF2": {"core_hours": 111.82}, "optB88-vdW": {"core_hours": 122.32}, "HSE06-D3(BJ)": {"core_hours": 1.26, "card_hours": 0.13}, "ωB97M-V": {"core_hours": 4.39, "card_hours": 0.25}, "searches, and other runs": {"core_hours": 361.46, "card_hours": 0.18}}}